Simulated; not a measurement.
{"formula": "La3PS2", "space_group": "Immm", "property": "electric field gradients and quadrupole couplings", "method": {"name": "r²SCAN+rVV10", "program": "dft", "known_error": "In our tests on 74 crystals, 83 quadrupole couplings of various elements lay typically 10% from the measured ones, and within 25% four times in five, though small ones can be far off."}, "notes": ["The gradients are for atoms at rest. Vzz is the tensor's principal value of largest size. A coupling is the size of eQVzz/h, for the isotope's tabulated quadrupole moment Q (Stone, IAEA, INDC(NDS)-0833, 2021). A site's number counts its element's sites in the structure's order."], "caution": "Some of these results are doubtful; see the notes after them.", "values": {"sites": {"La1": {"Vzz_1e21_V_per_m2": -8.69, "asymmetry": 0.03, "Vzz_axis": "along b (towards a neighbouring P)", "isotope": "139La", "quadrupole_coupling_size_MHz": 43.3, "highest_NQR_line_MHz": 9.28}, "La2": {"Vzz_1e21_V_per_m2": 3.93, "asymmetry": 0.15, "Vzz_axis": "along b (towards a neighbouring S)", "isotope": "139La", "quadrupole_coupling_size_MHz": 19.6, "highest_NQR_line_MHz": 4.18}, "P": {"Vzz_1e21_V_per_m2": 0.61, "asymmetry": 0.84}, "S": {"Vzz_1e21_V_per_m2": 0.27, "asymmetry": 0.79, "isotope": "33S", "quadrupole_coupling_size_MHz": 0.451, "highest_NQR_line_MHz": 0.248}}}, "structure": {"cell": {"a": 4.194, "b": 5.924, "c": 12.578}, "sites": [["La", "2a", 0, 0, 0], ["La", "4i", 0, 0, 0.3362], ["P", "2d", 0.5, 0, 0.5], ["S", "4j", 0.5, 0, 0.1667]], "relaxed_in": "r²SCAN+rVV10", "starting_structure": "a calculated one from the Alexandria database"}, "ground_state": {"method": "r²SCAN+rVV10", "program": "dft", "energy_above_hull_meV_per_atom": 0, "magnetic_order": "none"}, "notes_on_the_results": {"notes": ["At P and S, a coarser mesh of k-points may change the gradient by up to a quarter, or by 0.04 × 10²¹ V/m² where it is small.", "Where the asymmetry is near 1, Vzz's sign and axis say little."]}, "run_times": {"this_property": ["r²SCAN+rVV10 single point with electric field gradients, 2 runs (6 atoms): 9 s (1,125 k-points) and 18 s (2,560 k-points) on 16 vCPUs (AMD EPYC)."]}}